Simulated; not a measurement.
{"formula": "CrPSe2S2", "space_group": "C2/m", "property": "orbital make-up of the electronic states", "method": {"name": "r²SCAN+rVV10, with Löwdin's projections of the states", "program": "our DFT code", "known_error": "In our tests on 61 crystals, our DFT code and VASP agreed within 0.05 eV on a centre and 1 point on a share nine times in ten, but another choice of orbitals often changes a share by 10 to 60% of itself, and typically moves a centre by 0.1 eV, or by 0.3 for an early metal's d and 0.7 for a metal's p."}, "notes": ["Our DFT code projects the states on free atoms' orbitals, made orthogonal by Löwdin's method, and our own script averages over energy, so counts and shares are approximate.", "A shell's centre is the mean energy of the middle 80% of its filled states, over all its element's atoms, and its marks are the means around their 10% and 90% points. Its count includes its share of the bonds, so a formally empty shell has one too.", "Energies are from the valence-band top, and states are counted down to −17 eV. A shell may have gaps between its marks, so its centre is a mean and needn't be a level. Weight in a distant band can pull a mark far out, and the centre too.", "The shares of the highest filled and the lowest empty state are means over any states that are degenerate with them. Those within 0.3 eV can differ, since a flatter band nearby can outweigh that state.", "The rest of the states lies in shells that aren't named, such as most elements' outer s, or in no orbital, as between the atoms. Most metals' empty p shells aren't projected on, so their neighbours' counts and shares take in part of that weight.", "These states are calculated without spin–orbit coupling, which would split Se 4p.", "The remaining notes are on the crystal's structure and ground state.", "Without a U, the gap in r²SCAN+rVV10 of a compound with moments on an open d shell can be several times too narrow.", "r²SCAN+rVV10 can choose the wrong magnetic order, or give one to a crystal that really has none."], "caution": "The crystal's structure or ground state is in some doubt; see the notes after the results.", "values": {"filled_shells": {"Cr 3d": {"electrons_per_atom": 4.7, "centre_eV": -2.48, "lower_mark_eV": -5.5, "upper_mark_eV": -1.1}, "P 3p": {"electrons_per_atom": 2.9, "centre_eV": null, "lower_mark_eV": null, "upper_mark_eV": -4.0}, "Se 4p": {"electrons_per_atom": 4.4, "centre_eV": -2.63, "lower_mark_eV": -6.2, "upper_mark_eV": -0.7}, "S 3p": {"electrons_per_atom": 4.5, "centre_eV": -3.87, "lower_mark_eV": -7.0, "upper_mark_eV": -1.6}}, "shares_within_0.3_eV_of_the_valence_band_top_percent": {"Se 4p": 76, "Cr 3d": 13, "S 3p": 7, "P 3p": 1, "the rest": 3}, "shares_within_0.3_eV_of_the_conduction_band_bottom_percent": {"Cr 3d": 37, "Se 4p": 22, "S 3p": 13, "P 3p": 3, "the rest": 25}, "shares_of_the_highest_filled_state_percent": {"Se 4p": 79, "Cr 3d": 10, "S 3p": 9, "the rest": 2}, "shares_of_the_lowest_empty_state_percent": {"Cr 3d": 34, "Se 4p": 25, "S 3p": 12, "P 3p": 1, "the rest": 28}}, "structure": {"cell": {"a": 11.099, "b": 7.341, "c": 6.447, "beta": 91.85}, "sites": [["Cr", "4g", 0, 0.2468, 0], ["P", "4i", 0.2056, 0, 0.8374], ["Se", "8j", 0.1331, 0.2459, 0.6927], ["S", "4i", 0.1278, 0, 0.1295], ["S", "4i", 0.394, 0, 0.8208]], "relaxed_in": "r²SCAN+rVV10", "starting_structure": "a calculated one, made by putting other elements into a structure from the Materials Project or the Crystallography Open Database and relaxing it with the learned potential PET-OMat"}, "ground_state": {"method": "r²SCAN+rVV10", "program": "our DFT code", "energy_above_hull_meV_per_atom": 22, "magnetic_order": "antiferromagnetic"}, "notes_on_the_results": {"notes": ["Part of P 3p lies far down, among the s bands, which pull its lower mark down to −13.9 eV, and can pull its centre too, which comes out at −7.81 eV, so neither is given as a value.", "The remaining notes are on the crystal's structure and ground state.", "The crystal lies 22 meV per atom above another structure of this formula, one from OQMD in space group C2/m too but with its atoms arranged differently."]}, "run_times": {"this_property": ["Our DFT code, r²SCAN+rVV10 single point with density of states (24 atoms, 75 k-points, 405-point k-mesh for the density of states, spin-polarised): 84 s on 16 vCPUs (AMD EPYC)."]}}